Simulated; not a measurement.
{"step": "Ru(acac)3* → Ru(acac)2* + acac*", "covered_by": "CH3*, 4 in the cell, or 2.5 a nm²", "abbreviations": {"acac": "acetylacetonate, C5H7O2"}, "face": "RuAl(100)", "about": "Part of a network of reactions for the thermal atomic layer deposition of RuAl on itself. The slab was cut from the crystal at rev-vdW-DF2's lattice (a = 2.993 Å), and is 8.8 Å thick, with its lowest 57% of atoms held and Al outermost. In rev-vdW-DF2 it had the lowest surface energy of 8 endings of 5 low-index faces that aren't polar, each in its smallest cell, at chemical potentials midway between those of the film's equilibria with its two neighbouring solids. In rev-vdW-DF2's tests of this slab with Cl, CO and an adatom, a finer k-mesh than the energies' moved an energy of adsorption by up to 0.02 eV (0.9%), a wider cell (where the site was the same) by 0.02 eV (0.9%), and more held layers by 0.02 eV (1.2%), where the percentages are of those energies' mean size.", "method": "Plane-wave PAW DFT in our DFT code. rev-vdW-DF2 made the structures and vibrations, from starts that learned potentials proposed, and r²SCAN+rVV10, optB88-vdW and RPBE are single points on those structures. optB88-vdW is close kin to rev-vdW-DF2, so their agreement shows little. RPBE has no dispersion, so it binds large fragments too weakly, to the slab and to each other. A star marks what is adsorbed. Energies are electronic, with no zero-point energy unless they say so. PET-MAD ran with D3 dispersion. The slab is Al72Ru54, with its lowest 72 atoms held, in a cell of 1.61 nm² by 30 Å, with a dipole correction. Its k-mesh is 2×2 shifted for structures and 3×3 for energies, which are extrapolated from a Gaussian smearing of 0.2 eV. Each energy had a search for lower electronic states. rev-vdW-DF2's also tested for a magnet, and the other methods have spin only where it found one. In a bond or a structure the slab's atoms are marked (s) and the layer's (l), and z is from the slab's highest atom under the layer alone. Atoms count as bonded within 1.22 times the sum of their covalent radii plus 0.1 Å, and hollows of different stacking aren't told apart. Wavenumbers are with the slab held still, so by the reduced mass the stretch of a bond to one of its atoms is too low, by up to about half where that atom is much the lighter. The layer is held still too, so the stretch of a heavy atom's bond to one of its light atoms can be several times too low. The layer's copies are spectators, and whatever the equation names is added to them. Every structure has that same count, which stay whole on the slab but are arranged anew, and its energy is taken against the layer alone, as its own search arranged it, which needn't be the lowest way. What is added can squeeze the spectators into the rest of a small cell, which can cost more than on a wide face at this coverage. Only a metal atom that is added, bare or in a complex, may bond to spectators, and not if one of its ligands is their like. Any other bond to one counts as another species, and so as another step. Whether such a layer would form, or last at a process's temperature, isn't tested here. Each reactant and product is at its lowest found, in a cell of its own with the whole layer. But Ru(acac)3* was sought by landing the free molecule, so a lower form may lie behind a barrier. A path may pass through such a form, and the values still count from the given one.", "the_layer_alone_in_rev-vdW-DF2": {"copies_by_their_bonds": {"C to 1 Al": 4}}, "search": "The learned potential PET-MAD began 64 scans, tried tops in 192 further arrangements of the spectators, and refined the lowest. DFT tried 2 of its lowest paths, and a lower one may exist. Moves between sites, of the spectators too, are taken to be faster than the step.", "known_errors": ["Against 15 barriers of small molecules on Ru, Rh, Ir and NiAl, derived from measurements (three are those of functionals that match molecular beams, one of them RPBE), the mean absolute error was 0.41 eV (46% of the mean size) in rev-vdW-DF2, 0.50 (55%) in r²SCAN+rVV10, 0.35 (39%) in optB88-vdW and 0.16 (18%) in RPBE. On average rev-vdW-DF2 put the 7 from the gas 0.56 eV (77%) too low, the 5 splittings on the surface 0.29 eV (31%) too low and the 3 recombinations 0.28 eV (22%) too high. In rev-vdW-DF2, 29 differences between them of over 0.2 eV (0.87 on average) were 58% off, and 86% had the right sign. So rev-vdW-DF2 missed our pass mark (0.2 eV and 25%, with differences under 50% off and 85% right in sign). RPBE met it. Trends between faces are barely tested. No measured case had a halogen, a precursor or a large ligand, or was on Mo or a silicide.", "In all 26 whole reactions that were checked against tabulated enthalpies (of metal halides, carbonyls and RuO₄), all four methods put the way from the gaseous precursor to the film too far uphill, by a mean 1.6 to 1.9 eV a molecule (47% to 57% of the mean size). Their spread doesn't show this error, and how it's shared among the steps is unknown.", "That check is of clean faces. Among spectators only two values were checked, water's binding among O on Ru and CO's barrier to burning among O on Rh (with 0.44 of a layer, against the measured 0.5), and the mean absolute error was 0.18 eV (20% of the mean size) in rev-vdW-DF2, 0.33 (37%) in r²SCAN+rVV10, 0.18 (21%) in optB88-vdW and 0.27 (30%) in RPBE. These are too few for a pass.", "A lower arrangement may exist. A fragment that is no step's reactant has seldom had such a start.", "Of 161 random states and tops on covered faces, a search twice as long from another seed found one lower by over 0.1 eV for 29 (18%), by 1.12 eV at most, and only a higher one for 25. It found one for 1 of the 2 that had none.", "In 14 random cases with no spin in the narrower cells, VASP's r²SCAN+rVV10 gave the saddles' heights over their two ends within 0.008 eV of this program's on average (1.0% of their mean size), and 0.04 eV at worst."], "outcome": "The top is a saddle that was converged on DFT's forces, with a negative curvature along its mode. DFT relaxations from its two sides gave the structures before and after it. Those could stop at 0.05 eV/Å, so either may be a shelf and no true minimum. It's the highest point of a path of several stages, not all of which DFT followed. The reactants are still whole on both sides of this saddle, so it only changes how they're bound. ", "top_above_the_reactants_eV": {"covered": {"rev-vdW-DF2": 0.17, "r²SCAN+rVV10": 0.17, "optB88-vdW": 0.16, "RPBE": 0.23, "range": "0.07 eV, 38% of their mean size (0.01 eV without RPBE)"}}, "top_above_the_free_molecule_eV": {"covered": {"rev-vdW-DF2": -3.5, "r²SCAN+rVV10": -3.45, "optB88-vdW": -3.95, "RPBE": -0.41, "range": "3.54 eV, 125% of their mean size (0.50 eV without RPBE)", "signs": "agree"}}, "rates": {"about": "By transition-state theory, at kT/h over the highest in free energy of the top and the two sides, with no tunnelling, diffusion or count of equivalent paths. Where two fragments meet, a constant is per site, and is to be multiplied by both coverages. The adsorbate's atoms vibrate harmonically on a rigid slab, with imaginary modes and those under 50 cm⁻¹ raised to that, which understates the entropy of what is loosely bound. They leave out the layer's own vibrations and the entropy of its arrangements. The products apart have no energy here, so no rise to them is counted.", "°C": [200, 300, 400], "forward": {"rev-vdW-DF2_zero_point_change_to_the_top_eV": -0.01, "rev-vdW-DF2_prefactor_over_the_top_at_300_°C_per_s": "3.2e+12", "log10_rate_constant_per_s": {"rev-vdW-DF2": [10.8, 11.1, 11.3], "r²SCAN+rVV10": [10.8, 11.1, 11.3], "optB88-vdW": [10.9, 11.2, 11.4], "RPBE": [10.2, 10.6, 10.9], "range": [0.7, 0.6, 0.5], "range_without_RPBE": [0.1, 0.1, 0.1]}}, "from_the_gas": {"about": "Of an ideal gas that is trapped at every collision, and then either leaves or takes this step, on 15 sites a nm². It assumes a free way to where the path begins, which may be a ready hole in the layer, so the real chance may be orders of magnitude lower.", "collisions_per_site_and_s_at_10_Pa": [4000.0, 3700.0, 3400.0], "log10_chance_per_collision_if_the_way_in_is_free": {"rev-vdW-DF2": [0.0, 0.0, 0.0], "r²SCAN+rVV10": [0.0, 0.0, 0.0], "optB88-vdW": [0.0, 0.0, 0.0], "RPBE": [-5.3, -6.0, -6.5], "range": [5.3, 6.0, 6.5], "range_without_RPBE": [0.0, 0.0, 0.0]}}}, "in_rev-vdW-DF2": {"apart": {"Ru(acac)3*": "C to 1 Al; O to 1 Al (×3)"}, "along_the_path": {"before": {"eV_against_the_top_on_the_structures_mesh": -0.17, "parting_Ru1–O21_Å": 2.11, "bonded": "C to 1 Al; O to 1 Al (×3)"}, "top": {"eV_against_the_top_on_the_structures_mesh": 0.0, "parting_Ru1–O21_Å": 2.06, "bonded": "Ru to 1 Al; C to 1 Al; O to 1 Al (×3)"}, "after": {"eV_against_the_top_on_the_structures_mesh": -1.92, "parting_Ru1–O21_Å": 2.09, "bonded": "Ru to 4 Al; O to 1 Al (×5); C to 1 Al"}}, "at_the_top": {"bonds_to_the_slab_Å": {"Ru1–Al(s)": [2.94], "C20–Al(s)": [2.13], "O21–Al(s)": [1.84], "O29–Al(s)": [1.84], "O43–Al(s)": [1.82]}, "own_bonds_Å": {"C2–C6": 1.51, "Ru1–O7": 2.01, "C6–O7": 1.28, "C6–C8": 1.41, "C8–C10": 1.4, "C10–C11": 1.51, "Ru1–O15": 1.98, "C10–O15": 1.29, "C16–C20": 1.53, "Ru1–O21": 2.06, "C20–O21": 1.45, "C20–C22": 1.47, "C22–C24": 1.38, "C24–C25": 1.5, "Ru1–O29": 2.14, "C24–O29": 1.38, "C30–C34": 1.51, "Ru1–O35": 2.05, "C34–O35": 1.27, "C34–C36": 1.43, "C36–C38": 1.38, "C38–C39": 1.5, "C38–O43": 1.3}, "bader_charge_e": -2.54, "bader_charges_e": {"Ru1": 1.18, "C2": 0.02, "C6": 0.74, "O7": -1.08, "C8": -0.06, "C10": 0.7, "C11": 0.03, "O15": -1.04, "C16": 0.03, "C20": -0.03, "O21": -1.24, "C22": -0.13, "C24": 0.37, "C25": 0.03, "O29": -1.29, "C30": 0.01, "C34": 0.79, "O35": -1.1, "C36": -0.05, "C38": 0.7, "C39": 0.01, "O43": -1.37}, "work_function_eV": {"the_layer_alone": 4.22, "with_it": 3.61}, "wavenumbers_cm-1": "37i 41 44 54 56 67 72 80 90 94 97 99 128 136 152 158 170 177 182 188 198 203 216 224 230 237 242 251 260 267 281 284 304 323 352 376 387 416 426 454 468 479 495 511 520 526 569 577 604 620 635 646 680 691 751 766 788 848 868 912 924 930 931 934 984 988 993 999 1004 1006 1008 1010 1011 1012 1013 1036 1149 1170 1180 1182 1240 1259 1295 1337 1339 1341 1342 1344 1347 1368 1396 1401 1403 1404 1408 1412 1421 1422 1423 1424 1429 1438 1448 1482 1498 1517 1535 1547 2861 2891 2908 2936 2943 2945 2950 2955 2966 2989 2998 3004 3006 3014 3031 3044 3046 3048 3055 3088 3099", "to_the_nearest_spectators_Å": ["H23–H(l) 2.27", "H4–H(l) 2.33", "H32–H(l) 2.45"], "structure_Å": "Ru1 0.00 0.00 2.40; C2 -1.49 3.23 4.81; H3 -0.61 3.74 5.23; H4 -1.83 3.80 3.94; H5 -2.28 3.23 5.57; C6 -1.11 1.83 4.39; O7 -0.63 1.73 3.21; C8 -1.26 0.77 5.31; H9 -1.67 1.03 6.29; C10 -0.94 -0.57 5.09; C11 -1.16 -1.59 6.17; H12 -0.22 -2.13 6.37; H13 -1.89 -2.34 5.83; H14 -1.52 -1.14 7.10; O15 -0.48 -1.07 3.99; C16 -3.78 -1.20 2.79; H17 -3.36 -0.91 3.77; H18 -4.41 -2.09 2.92; H19 -4.42 -0.37 2.45; C20 -2.68 -1.47 1.76; O21 -1.88 -0.27 1.59; C22 -1.90 -2.67 2.07; H23 -2.49 -3.49 2.51; C24 -0.54 -2.91 2.01; C25 0.09 -4.09 2.70; H26 0.55 -3.72 3.64; H27 0.90 -4.53 2.09; H28 -0.65 -4.87 2.94; O29 0.38 -1.96 1.62; C30 3.66 0.49 4.72; H31 3.82 1.17 5.57; H32 4.61 0.45 4.16; H33 3.44 -0.52 5.08; C34 2.56 0.99 3.82; O35 1.87 0.09 3.25; C36 2.36 2.40 3.71; H37 2.80 3.01 4.49; C38 1.68 3.05 2.70; C39 1.38 4.52 2.82; H40 0.31 4.70 2.63; H41 1.65 4.91 3.81; H42 1.94 5.11 2.06; O43 1.30 2.44 1.61; Al(s) -1.50 0.33 -0.11; Al(s) -3.50 -1.73 -0.19; Al(s) 0.69 -1.72 -0.18; Al(s) 0.70 2.53 -0.10; H(l) -4.11 -5.08 2.44; H(l) -3.56 3.59 2.39; H(l) 5.59 -0.97 2.42"}}, "notes": ["The clean face's top is no saddle."], "doubts": ["The barrier to getting through the layer from the gas has no estimate here, and may be what limits this step."], "run_times": ["a search for a fragment's layers with the learned potential PET-MAD (214 atoms): 13,337 s on 16 vCPUs (Intel Xeon).", "anneals by molecular dynamics, and relaxations with a learned potential, and not DFT (142 atoms): 139 s on one shared H100.", "relaxations with a learned potential, and not DFT (142 atoms): 1 s on one shared H100.", "rev-vdW-DF2 relaxation of a slab in our DFT code, 4 runs (142 atoms): 160 to 720 s each on 16 vCPUs (AMD EPYC, Intel Xeon).", "rev-vdW-DF2 single point on a slab in our DFT code, with a search for lower electronic states, 4 runs (142 to 185 atoms): 152 to 627 s each on 16 vCPUs (AMD EPYC, Intel Xeon).", "a search for a fragment's poses with the learned potential PET-MAD (169 atoms): 2,971 s on 16 vCPUs (AMD EPYC).", "a search for a step's saddles with the learned potential PET-MAD, 2 runs (169 to 185 atoms): 8,553 to 13,969 s each on 16 vCPUs (AMD EPYC).", "a search for a fragment's poses among spectators with the learned potential PET-MAD (185 atoms): 1,142 s on 16 vCPUs (AMD EPYC).", "rev-vdW-DF2 search for a saddle and its ends in our DFT code, with the learned potential PET-MAD choosing the steps (185 atoms): 13,959 s on 16 vCPUs (AMD EPYC).", "r²SCAN+rVV10 single point on a slab in our DFT code, with a search for lower electronic states, 2 runs (142 to 185 atoms): 256 to 611 s each on 16 vCPUs (AMD EPYC, Intel Xeon).", "optB88-vdW single point on a slab in our DFT code, with a search for lower electronic states, 2 runs (142 to 185 atoms): 136 to 217 s each on 16 vCPUs (AMD EPYC, Intel Xeon).", "RPBE single point on a slab in our DFT code, with a search for lower electronic states, 2 runs (142 to 185 atoms): 81 to 97 s each on 16 vCPUs (AMD EPYC).", "rev-vdW-DF2 force constants of an adsorbate by finite differences in our DFT code, 8 runs (185 atoms): 981 to 2,045 s each on 16 vCPUs (AMD EPYC, Intel Xeon)."]}